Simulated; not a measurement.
{"formula": "CsTlB2I8", "space_group": "R-3", "property": "Bader charges", "method": {"name": "r²SCAN+rVV10, with Bader's analysis of the density", "program": "our DFT code", "known_error": "In our tests on over 100 crystals, our DFT code's and VASP's mean charges of an element differed by 0.01 e in the median, and by about 0.3 e at most, in perchlorates, where our DFT code's match a calculation with all the electrons."}, "notes": ["A Bader charge is not an oxidation state: in a salt it's usually smaller, and in an alloy it also counts how the atoms share the space.", "Our own script averages the atoms' charges, and gives any maximum of the density on a bond between two like atoms of a non-metal or metalloid to those atoms.", "The values leave out spin–orbit coupling.", "The remaining notes are on the crystal's structure and ground state.", "Without spin–orbit coupling, the gap in r²SCAN+rVV10 of a halide of Tl or Pb is typically about 10% too narrow.", "With spin–orbit coupling a gap in r²SCAN+rVV10 is usually too narrow, so it needn't be nearer the real one than the gap without."], "structure": {"cell": {"a": 7.205, "c": 31.322}, "sites": [["Cs", "3a", 0, 0, 0], ["Tl", "3b", 0, 0, 0.5], ["B", "6c", 0, 0, 0.2566], ["I", "6c", 0, 0, 0.3282], ["I", "18f", 0.0163, 0.3998, 0.4344]], "relaxed_in": "r²SCAN+rVV10", "starting_structure": "a calculated one from the Alexandria database"}, "values": {"mean_charges_e": {"Cs": 0.83, "Tl": 0.62, "B": 0.56, "I": -0.32}, "mean_basin_volumes_Å3": {"Cs": 38.9, "Tl": 34.3, "B": 8.5, "I": 47.3}}, "ground_state": {"method": "r²SCAN+rVV10", "program": "our DFT code", "energy_above_hull_meV_per_atom": 40, "magnetic_order": "none"}, "run_times": {"this_property": ["Our DFT code, r²SCAN+rVV10 single point with Bader charges (12 atoms, 81 k-points): 45 s on 4 vCPUs (Intel Xeon)."]}}